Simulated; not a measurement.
{"material": "amorphous Ga₄₀In₃₂Zn₂₈ oxide", "nominal_atomic_percent": {"Ga": 16.95, "In": 13.56, "O": 57.63, "Zn": 11.86}, "how_its_cells_were_made": "The learned potential PET-MAD-S 1.6 cooled 6 melts of about 98 atoms (starting temperature 3100 to 3700 K) at 69 to 81 K/ps, with its pressure corrected to DFT's, to 45% of their starting temperature, and then to 300 K in a few ps. VASP, in r²SCAN+rVV10 without spin, then relaxed each glass's atoms and volume at 0 K. Springs kept the hot anions from pairing. So fast a quench leaves more disorder than a real glass has, and the composition may really crystallise or unmix.", "cell": "Number 5 of 6. One cell's values scatter about the glass's.", "atoms_in_the_cell": {"Ga": 16, "In": 14, "O": 57, "Zn": 12}, "structure": {"method": "A learned potential's quench, last relaxed in r²SCAN+rVV10 by our DFT code.", "cubic_cell_side_angstrom": 10.928, "positions_angstrom": {"Ga": [[9.38, 7.09, 10.46], [9.49, 6.13, 2.58], [6.58, 10.45, 1.57], [8.01, 10.56, 10.07], [0.29, 10.45, 6.6], [6.96, 10.19, 4.61], [6.02, 3.45, 9.33], [7.05, 2.28, 0.85], [7.31, 6.14, 8.71], [7.13, 7.05, 4.72], [0.05, 9.4, 9.79], [1.58, 7.19, 2.73], [0.18, 2.52, 7.2], [4.43, 3.78, 3.39], [7.71, 3.6, 3.58], [3.68, 3.99, 0.51]], "In": [[2.47, 6.85, 10.32], [2.99, 3.84, 8.3], [9.84, 1.21, 1.43], [5.68, 4.77, 6.09], [8.38, 8.77, 7.61], [2.91, 9.68, 8.22], [10.86, 5.7, 8.42], [1.95, 4.62, 5.11], [5.13, 8.4, 6.99], [10.74, 7.42, 5.28], [9.55, 9.1, 2.67], [9.19, 1.24, 4.81], [6.5, 5.75, 1.27], [1.53, 1.38, 10.34]], "O": [[6.03, 3.68, 4.32], [6.41, 6.94, 3.06], [0.32, 10.69, 0.21], [5.16, 4.05, 1.65], [7.52, 6.51, 10.52], [1.84, 7.96, 1.04], [6.29, 9.9, 10.7], [1.95, 5.54, 8.68], [3.02, 10.69, 10.2], [0.9, 10.27, 8.37], [3.49, 5.24, 3.85], [10.69, 1.23, 3.29], [3.22, 8.15, 3.34], [7.61, 5.64, 5.81], [6.52, 7.78, 8.39], [3.06, 2.29, 0.45], [9.39, 7.5, 1.34], [3.26, 2.39, 3.5], [1.6, 6.62, 4.67], [10.15, 1.02, 6.7], [7.02, 8.7, 5.77], [8.39, 1.41, 10.64], [10.87, 2.69, 0.26], [7.81, 10.65, 8.24], [7.99, 2.15, 2.43], [4.42, 4.28, 9.75], [3.16, 8.64, 6.36], [9.0, 6.77, 8.31], [2.32, 5.16, 0.64], [5.64, 1.11, 1.15], [8.44, 10.37, 1.36], [4.89, 10.33, 7.89], [10.08, 5.25, 10.42], [1.56, 10.86, 5.39], [3.76, 8.0, 9.18], [10.81, 5.59, 6.32], [5.92, 9.78, 3.12], [8.74, 10.24, 4.17], [6.62, 4.6, 8.03], [8.9, 3.26, 4.9], [1.02, 2.91, 5.6], [9.02, 7.25, 4.03], [5.66, 1.78, 8.84], [10.19, 8.92, 6.56], [9.89, 3.66, 8.04], [0.32, 5.65, 2.5], [2.54, 10.86, 2.5], [0.47, 8.62, 3.48], [5.24, 6.76, 5.66], [1.58, 2.31, 8.46], [4.93, 7.1, 0.73], [8.18, 4.89, 2.34], [3.71, 4.16, 6.45], [7.22, 3.75, 10.7], [7.0, 0.83, 5.53], [9.15, 9.06, 9.81], [0.36, 7.59, 9.72]], "Zn": [[0.5, 4.55, 0.83], [5.51, 8.12, 10.14], [2.19, 9.81, 0.99], [6.36, 0.68, 7.34], [4.88, 7.97, 2.49], [3.78, 1.26, 1.99], [1.56, 1.5, 4.09], [3.48, 7.11, 4.98], [4.89, 0.29, 9.87], [9.32, 3.38, 10.0], [9.14, 4.58, 6.27], [2.27, 9.69, 4.07]]}}, "density": {"method": "The volume that VASP's r²SCAN+rVV10 gave after the learned potential's quench.", "known_error": "It was 4% from the measured density (root mean square) in 45 oxide glasses and dense films.", "g_per_cm3": 5.62}, "thermal_conductivity": {"method": "Calculated by the harmonic theory of Allen and Feldman, in r²SCAN+rVV10 without spin, by our plane-wave PAW DFT code. That relaxed the cell's atoms again at its volume, to 0.003 eV/Å, and found its force constants by perturbation theory, at 500 eV and Γ. They were interpolated to 4×4×4 wavevectors, with the long-ranged forces of the Born charges. A mode's diffusivity sums its couplings to the others by the heat flux, and we gave that sum's delta function a Gaussian's standard deviation of 0.96 meV, which is four spacings of the lower half of the modes. The modes have Bose–Einstein statistics, and the structure is frozen at every temperature. Anharmonicity, the long free paths of sound waves, any electrons' heat and a film's interfaces are left out.", "known_error": "It usually reads low, and it failed its check on films. For about 55 bulk oxide glasses at room temperature, it gave a median 0.8 of the measured value, and 0.65 to 1.1 for eight in ten. About a quarter of those were measured as diffusivities, which we multiplied by our own heat capacities. For 19 oxide and nitride films the median was 0.8 too, but that range was 0.5 to 1.6, and it predicted the changes between one laboratory's films no better than assuming none. In–Zn and In–Ga–Zn oxides read 0.45 to 0.75, and no oxide of Hf or Zr could be checked. Other temperatures are nearly unchecked, and the cold values can be much lower still, as Si₃N₄'s was at 100 K.", "cautions": ["Some of these results are doubtful; see the notes after them."], "at_300_k_w_per_m_k": 0.721, "along_x_y_and_z_at_300_k_w_per_m_k": [0.72, 0.692, 0.749], "by_temperature_w_per_m_k": {"100 K": 0.428, "150 K": 0.549, "200 K": 0.629, "250 K": 0.683, "300 K": 0.721, "400 K": 0.766, "500 K": 0.791, "600 K": 0.805}, "notes_on_the_results": {"cautions": ["In this cell, some interpolated modes away from Γ are imaginary, and are left out."]}}, "dielectric_response": {"method": "Perturbation theory in r²SCAN+rVV10 by our DFT code, on a shifted 2×2×2 mesh, with the ions' part from the harmonic modes at Γ. One soft mode can dominate that part in a cell.", "known_error": "These weren't themselves checked against measurements. In 356 oxide cells both constants were a median 2% above those of a method in VASP, whose static constant erred by about 25% against measured oxides. That one was 1.6 to 1.8 times too high for five of nine films with much La or Zr, and only 0.4 to 0.6 of the four highest measured constants, those of Nb₂O₅, SrTa₂O₆, LaLuO₃ and a bismuth borate.", "electronic_dielectric_constant": 3.97, "static_dielectric_constant": 14.3, "mean_born_charges_e": {"Ga": 2.85, "In": 3.13, "O": -2.02, "Zn": 2.15}}, "run_times": ["r²SCAN+rVV10 relaxation, perturbation theory with a field and Allen–Feldman sums in our DFT code (99 atoms): 672 s on 16 vCPUs (AMD EPYC)."]}